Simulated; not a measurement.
{"subject": "Segregation of Ir in place of Al to the metastable form of the coincidence interface of IrAl(110) with O-terminated α-quartz SiO2(0001)", "series": ["Guests in place of Al at the metastable form of the coincidence interface of IrAl(110) with O-terminated α-quartz SiO2(0001), in which the guest changes", "Ir in place of Al at the interfaces of IrAl (CsCl type), in which the other material or the faces that meet changes"], "method": "Plane-wave PAW r²SCAN, at a cutoff of 570 eV, with no spin–orbit coupling, zero-point energy or entropy. The periodic cell has 228 sites and one guest for every 1.27 nm² of the interface, 8.5 Å from its images. Its size is fixed, and its second interface, whose atoms are held, is 12.9 Å away across the IrAl. The learned potential PET-MAD proposed forms at the interface from 70 starts. r²SCAN relaxed 7 of those forms, mostly the likeliest to be lowest. The perfect crystal, in a cell of 128 sites, was searched likewise. A guest beside a vacancy wasn't tried, and a large one may lie lower there. Nor was it tried on the sites of the SiO2 or inside that, where it may lie lower. Relaxations ran to 0.015 eV/Å, looser than the program's default, on 3 k-points with a Gaussian smearing of 0.25 eV. Each energy is a single point on 19 k-points, at a smearing of 0.15 eV, with a search for lower electronic states, extrapolated to no smearing. In those the program solves a few k-points and interpolates to the rest, which isn't its default, and the search's trials take a coarser mesh. The other cells' meshes are about as dense. The other methods are such single points on r²SCAN's lowest structures, scaled to their own volume of IrAl: PBEsol (510 eV, lengths × 0.9984) and RPBE (510 eV, lengths × 1.0128). Neighbours are an element's atoms up to 1.25 times as far as its nearest. A segregation energy is a form's energy less that of the guest's lowest form in the perfect crystal, so a negative one means that the interface binds it. Whether the guest would dissolve or precipitate isn't tested.", "known_errors": "In our tests on 6 cases at interfaces, twice the area moved the lowest segregation energy by 0.04 eV on average (8% of the mean size, and at most 0.11 eV), and the change in the work of separation by 0.07 eV on average (8% of the mean size, and at most 0.18 eV). Harder searches on other potentials found a form over 0.05 eV lower, in the bulk or at the interface, in none of 20 random cases, and on the faces in 4 of 20. None of those tests had a compound wire or SiO2. Perfect IrAl is barely stable against vacancies, and in r²SCAN slightly unstable. ", "lab_check": "Too few measurements could be compared to pass or fail our segregation energies at interfaces. Against the only one, a loosely measured enthalpy at Al's interface with Al₂O₃, r²SCAN bound the guest too weakly, by 57% of the measured size.", "clean_interface": {"method": "r²SCAN", "surface_cells_of_wire_and_partner": [10, 6], "angle_between_their_shortest_lattice_vectors_deg": 0.0, "wire_strain_percent": 0, "partner_principal_strains_percent": [1.4, -0.6], "wire_thickness_A": 12.9, "partner_thickness_A": 11.5, "wire_atoms_in_a_full_layer": 20, "wire_atoms_added_at_the_interface": 6, "wires_outer_layers": [{"atoms": 6, "spacing_from_the_partners_first_layer_A": 0.52}, {"atoms": 20, "spacing_from_the_partners_first_layer_A": 2.44}], "pairs_across_the_interface": {"Al-O": {"shortest_A": 1.7, "within_2.24_A": {"pairs_per_nm2": 13.4, "mean_A": 1.83}}, "Al-Si": {"shortest_A": 3.05}, "Ir-O": {"shortest_A": 2.27, "within_2.48_A": {"pairs_per_nm2": 0.8, "mean_A": 2.27}}, "Ir-Si": {"shortest_A": 3.68}}, "work_of_separation_J_m2": 6.34, "parted_face": "The faces keep the interface's own arrangement or number of atoms, so they aren't both perfect.", "work_of_adhesion_against_a_perfect_face_J_m2": 5.12, "work_of_parting_one_layer_within_the_wire_J_m2": 3.81, "bonds_that_the_partners_bare_face_formed_A": {"O-O": [1.61, 1.61, 1.61, 1.61, 1.62, 1.62]}, "partner": "Every layer of it has distorted, by 0.19 to 0.88 Å.", "found_by": "learned potentials' searches over translations and the number of the wire's formula units, with the lowest forms relaxed in r²SCAN. The orientation and termination were chosen, and the interface was kept sharp.", "antisites": "The clean interface already has Ir on sites of the crystal's Al (1.3 to 1.4 Å from the plane). Sites here are named by their atoms in the clean cell. So a guest or vacancy in such an atom's place is really on the other sublattice, and its binding includes that antisite's removal, while the other element in its place restores the crystal's order."}, "doubts": ["Some of these results are doubtful; see the notes after them."], "in_the_perfect_crystal": [{"form": "in place of Al", "r²SCAN": {"site_without_the_guest": {"neighbours": "8 Ir at a mean 2.59 Å and 6 Al at a mean 2.99 Å", "Voronoi_volume_A3": 13.4}, "guest_to_neighbours_A": {"Ir": [2.66, 2.66, 2.66, 2.66, 2.66, 2.66, 2.66, 2.66], "Al": [2.95, 2.95, 2.95, 2.95, 2.95, 2.95]}, "guest_Voronoi_volume_A3": 14.0, "largest_move_of_the_host_A": 0.07, "guest_Bader_charge_e": -0.45, "guest_Hirshfeld_moment_muB": 0.0}, "PBEsol": {"guest_Hirshfeld_moment_muB": 0.0}, "RPBE": {"guest_Hirshfeld_moment_muB": 0.0}}], "at_the_interface": [{"form": "in place of Al, 1.5 Å from the plane", "such_places_per_nm2": 0.79, "r²SCAN": {"site_without_the_guest": {"neighbours": "7 Ir at a mean 2.64 Å and 4 Al at a mean 3.07 Å", "Voronoi_volume_A3": 17.5}, "guest_to_neighbours_A": {"Ir": [2.59, 2.62, 2.63, 2.65, 2.68, 2.72, 2.89], "Al": [2.59, 3.1, 3.17], "O": [3.48, 3.48, 3.74, 4.3, 4.33]}, "guest_Voronoi_volume_A3": 17.5, "largest_move_of_the_host_A": 0.18, "guest_Bader_charge_e": -0.39, "guest_Hirshfeld_moment_muB": 0.35, "segregation_energy_eV": -1.31}, "PBEsol": {"guest_Hirshfeld_moment_muB": 0.0}, "RPBE": {"guest_Hirshfeld_moment_muB": 0.0}}, {"form": "in place of Al, 1.5 Å from the plane (the roomiest site)", "such_places_per_nm2": 0.79, "r²SCAN": {"site_without_the_guest": {"neighbours": "8 Ir at a mean 2.75 Å and 4 Al at a mean 3.12 Å", "Voronoi_volume_A3": 18.0}, "guest_to_neighbours_A": {"Al": [2.62, 3.16, 3.21, 3.24], "Ir": [2.68, 2.68, 2.69, 2.75, 2.75, 2.81, 2.84, 2.97], "O": [3.51, 3.56, 4.02]}, "guest_Voronoi_volume_A3": 17.8, "largest_move_of_the_host_A": 0.22, "guest_Bader_charge_e": -0.39, "guest_Hirshfeld_moment_muB": 0.0, "segregation_energy_eV": -1.23}}, {"form": "in place of Al, 1.0 Å from the plane", "such_places_per_nm2": 0.79, "r²SCAN": {"site_without_the_guest": {"neighbours": "1 O at a mean 1.91 Å and 6 Ir at a mean 2.74 Å", "Voronoi_volume_A3": 15.5}, "guest_off_that_site_A": 0.34, "guest_to_neighbours_A": {"O": [2.26], "Ir": [2.57, 2.63, 2.67, 2.67, 2.68, 2.73, 2.95], "Al": [2.67, 3.2, 3.24, 3.26]}, "guest_Voronoi_volume_A3": 15.1, "largest_move_of_the_host_A": 0.23, "guest_Bader_charge_e": 0.06, "guest_Hirshfeld_moment_muB": 0.0, "segregation_energy_eV": -0.99}}, {"form": "in place of Al, 3.6 Å from the plane", "such_places_per_nm2": 0.79, "r²SCAN": {"site_without_the_guest": {"neighbours": "8 Ir at a mean 2.60 Å and 5 Al at a mean 3.08 Å", "Voronoi_volume_A3": 13.8}, "guest_off_that_site_A": 0.33, "guest_to_neighbours_A": {"Ir": [2.54, 2.59, 2.61, 2.62, 2.64, 2.65, 2.67, 2.89, 2.89], "Al": [3.05, 3.07, 3.09, 3.2, 3.25]}, "guest_Voronoi_volume_A3": 14.4, "largest_move_of_the_host_A": 0.35, "guest_Bader_charge_e": -0.15, "guest_Hirshfeld_moment_muB": 0.0, "segregation_energy_eV": -0.72}}, {"form": "in place of Al, 1.0 Å from the plane", "such_places_per_nm2": 0.79, "r²SCAN": {"site_without_the_guest": {"neighbours": "1 O at a mean 1.89 Å and 7 Ir at a mean 2.83 Å", "Voronoi_volume_A3": 15.5}, "guest_off_that_site_A": 0.35, "guest_to_neighbours_A": {"O": [2.2], "Ir": [2.63, 2.68, 2.69, 2.7, 2.71, 2.72, 2.91], "Al": [2.76, 3.09, 3.25, 3.3]}, "guest_Voronoi_volume_A3": 15.2, "largest_move_of_the_host_A": 0.2, "guest_Bader_charge_e": 0.09, "guest_Hirshfeld_moment_muB": 0.0, "segregation_energy_eV": -0.66}}, {"form": "in place of Al, 1.6 Å from the plane", "such_places_per_nm2": 0.79, "r²SCAN": {"site_without_the_guest": {"neighbours": "6 Ir at a mean 2.58 Å, 5 Al at a mean 3.05 Å and 3 O at a mean 3.64 Å", "Voronoi_volume_A3": 17.2}, "guest_to_neighbours_A": {"Ir": [2.57, 2.6, 2.63, 2.69, 2.74, 2.74], "Al": [2.65, 2.86, 3.09, 3.17, 3.18], "O": [3.38, 3.47, 3.83]}, "guest_Voronoi_volume_A3": 17.5, "largest_move_of_the_host_A": 0.17, "guest_Bader_charge_e": -0.49, "guest_Hirshfeld_moment_muB": 0.05, "segregation_energy_eV": -0.53}}, {"form": "in place of Al, 0.7 Å from the plane, towards the SiO2 (the tightest site)", "such_places_per_nm2": 0.79, "r²SCAN": {"site_without_the_guest": {"neighbours": "3 O at a mean 1.93 Å", "Voronoi_volume_A3": 12.2}, "guest_to_neighbours_A": {"O": [1.96, 2.29], "Ir": [2.37, 2.51, 2.71]}, "guest_Voronoi_volume_A3": 14.1, "largest_move_of_the_host_A": 0.38, "guest_Bader_charge_e": 0.58, "guest_Hirshfeld_moment_muB": 0.45, "segregation_energy_eV": 1.15}}], "lowest_form": {"segregation_energy_eV": {"r²SCAN": -1.31, "PBEsol": -1.16, "RPBE": -1.06}, "agreement": "The methods agree on the sign. In r²SCAN, PBEsol and RPBE the interface binds the guest. They span 0.25 eV, or 19% of the largest."}, "cohesion": {"method": "The cell is parted between its two materials by 13 Å of vacuum, with a dipole correction, and relaxed. The change in the work of separation is the guest's energy on the faces less that in its lowest form at the interface (Rice and Wang's measure), so a positive one strengthens it and a negative one embrittles it. This is ideal brittle parting, with no plasticity, and it matters only as far as the guest gathers there. r²SCAN relaxed 7 of the potential's forms on the faces. The two materials stay joined at the cell's second interface.", "lab_check": "This sort missed its lab check, of the sign of a guest's effect on adhesion. With the guest in the lowest form that counted on either face, r²SCAN (in some cases r²SCAN+rVV10) had the right sign in 12 of 13 cases where it lowers a measured adhesion, and in 6 of 11 where it raises one (3 of 11 before we found values on oxides' faces unsound, and stopped counting them). With the guest kept on the wire's face those were 9 of 13 and 9 of 11. Most of the measurements are loose, and a bare face can be far more reactive than a real one.", "doubts": ["The bare oxygen-rich face is far more reactive than a real one, and the lowest way of pairing its oxygens wasn't searched for.", "Some of these results are doubtful; see the notes after them."], "with_the_guest_on_the_face_of_the_wire": {"form": "in the outermost plane of the face of IrAl, with one Al site left empty 2.7 Å away", "r²SCAN": {"site_without_the_guest": {"neighbours": "2 Ir at a mean 2.50 Å and 3 Al at a mean 2.90 Å"}, "guest_off_that_site_A": 2.71, "guest_to_neighbours_A": {"Al": [2.36, 2.46, 2.47, 2.47], "Ir": [2.95, 2.97]}, "largest_move_of_the_host_A": 0.28, "guest_Bader_charge_e": -2.16, "guest_Hirshfeld_moment_muB": 0.02, "change_in_work_function_eV": 0.13, "segregation_energy_eV": -3.46}, "PBEsol": {"guest_Hirshfeld_moment_muB": 0.0}, "RPBE": {"guest_Hirshfeld_moment_muB": 0.0}, "change_in_work_of_separation_eV_per_guest": {"r²SCAN": -2.15, "PBEsol": -1.88, "RPBE": -2.15}, "at_this_coverage": {"r²SCAN": {"J_m2": -0.27, "percent_of_the_clean_work": -4.3}}, "agreement": "The methods agree on the sign. In r²SCAN, PBEsol and RPBE it lowers the work of this parting, which may not be the easiest. They span 0.27 eV, or 13% of the largest."}, "with_the_guest_on_the_face_of_the_other_material": "No value is given. That parting may be the easier one.", "notes_on_the_results": {"doubts": ["In r²SCAN, on the faces, the cell without the guest is magnetic, which may be an artefact.", "The clean IrAl parts more easily within itself, so this isn't where the joint would break, and its own atoms may also gain by staying on the other face.", "So its faces are metastable, and the value of a guest that disturbs them is unsure by up to about 3.0 eV."]}}, "structure": {"about": "The lowest form at the interface, relaxed in r²SCAN, in Å, from the guest outwards. The interface is normal to z.", "cell": [[0.0, 8.467, 0.0], [-14.968, 0.0, 0.0], [-0.596, -0.987, 24.381]], "atoms": "Ir 0.00 0.00 0.00; Ir 2.59 -0.03 0.05; Al 0.02 -1.93 1.73; Ir -1.58 2.05 -0.40; Ir 1.28 2.28 -0.32; Ir 1.30 -2.28 -0.38; Ir -1.66 -2.07 -0.34; Ir 1.36 0.04 -2.35; Ir -1.60 0.03 -2.41; Al -3.08 -0.02 0.33; Al -0.18 -2.11 -2.37; Al -0.15 2.17 -2.43; O 2.61 0.34 2.27; O 0.64 -1.27 3.18; O -3.01 0.51 2.15; Si 1.67 -0.11 3.54; Al 2.93 1.99 1.70; Al -2.73 2.30 1.74; Al -0.41 4.19 0.37; Al 2.82 2.16 -2.35; Al 2.83 -2.09 -2.40; O -0.32 -3.70 2.17; O 0.88 1.21 4.06; Al -3.14 -2.05 -2.38; Al -3.17 2.13 -2.31; Al -0.17 0.02 -4.47; O -2.02 2.95 3.15; Ir 4.28 -2.08 -0.32; Ir 4.28 2.13 -0.34; Ir 4.31 0.04 -2.34; Ir -4.58 -2.08 -0.36; Ir 1.34 4.25 -2.41; Al 2.89 -4.19 -0.20; Si -3.66 -0.12 3.56; Ir 1.33 -2.09 -4.50; Ir -1.67 4.25 -2.36; Ir -4.68 2.14 -0.25; Ir 1.34 2.12 -4.51; Ir -4.66 0.05 -2.37; Ir -1.65 -2.10 -4.50; Ir -1.66 2.14 -4.50; Ir -3.15 -4.22 0.03; Al 2.84 0.02 -4.44; O -2.51 -0.63 4.59; O 3.22 3.05 3.00; Al -3.15 0.03 -4.42; O 2.70 -0.58 4.71; O -1.85 -3.10 4.20; Si -1.03 -4.32 3.54; Si 0.62 2.28 5.24; O -4.68 -1.27 3.16; O 0.13 3.66 4.55; Al 5.92 0.10 -0.19; Si -1.98 -1.98 5.34; Ir -6.09 -0.01 0.04; O 3.43 -3.02 4.03; Al -0.17 4.26 -4.45; Al 5.53 -2.15 1.78; O -4.41 1.16 4.20; O -0.54 -1.75 6.04; Si 3.17 -2.01 5.27; Al -5.97 -1.53 2.02; O -0.52 1.73 6.25; Ir 4.35 4.26 -2.38; O 5.57 -1.25 3.21; Ir 4.34 -2.10 -4.47; Ir 4.34 2.14 -4.47; Al 5.84 -2.09 -2.29; Al 5.85 2.16 -2.33; Ir -4.63 4.26 -2.31; Ir 1.34 0.01 -6.58; Al 2.84 4.26 -4.44; Ir -4.65 -2.10 -4.46; Ir -1.66 0.03 -6.58; Ir -4.64 2.15 -4.46; O 1.98 2.52 6.07; Al -6.16 -2.10 -2.28; Al -3.15 4.26 -4.41; Al -6.14 2.18 -2.31; O 5.28 -3.88 2.28; Al -0.17 -2.09 -6.62; Al -0.15 2.15 -6.62; Si 4.24 -4.32 3.52; Al 5.71 4.07 0.46; O 2.00 -2.59 6.23; O -3.03 2.53 6.02; Al -6.80 1.47 1.95; O -5.94 -3.46 2.25; Al -5.99 -4.13 0.47; Al 5.82 0.03 -4.40; O 5.82 1.12 4.29; Si -4.47 2.32 5.33; Si 0.60 -2.36 7.01; Al 2.84 -2.09 -6.60; Al 2.83 2.15 -6.60; Ir 7.21 -2.20 -0.17; Si -1.91 1.96 7.03; Al -6.12 0.03 -4.43; O -3.03 -2.47 6.47; Al -3.14 -2.08 -6.60; Al -3.16 2.15 -6.61; Si 6.58 -0.26 3.94; O -4.92 3.70 4.59; Ir 7.34 2.27 -0.27; O -7.13 -0.04 2.90; Ir 7.35 0.03 -2.37; O 4.53 -1.81 6.12; Ir 4.34 0.03 -6.54; O 5.14 3.61 4.75; Ir 1.34 4.26 -6.57; Ir -1.65 4.25 -6.57; O -6.84 2.73 3.14; Si 3.02 1.94 7.16; Ir -4.63 0.03 -6.54; O -2.36 0.55 7.68; O 4.48 1.76 6.51; Si 5.59 2.23 5.44; O 2.56 0.50 7.71; O 0.79 -1.34 8.25; Si -6.19 -4.36 3.63; Al 5.86 4.26 -4.42; O 0.18 -3.79 7.61; O -5.61 -2.03 6.27; Al -6.14 4.27 -4.38; O -5.51 1.83 6.48; Al -0.12 0.02 -8.71; Ir 7.31 4.28 -2.34; Ir 7.34 -2.08 -4.45; Si -4.40 -2.31 7.30; Ir 7.34 2.14 -4.46; Ir 4.34 4.26 -6.54; O -1.75 3.03 8.23; O 7.25 -0.87 5.27; Ir 1.34 2.15 -8.67; Si 1.64 -0.13 8.88; Al 5.84 -2.09 -6.57; Ir 1.34 -2.11 -8.70; O -7.11 -3.34 4.50; Al 5.84 2.15 -6.58; Ir -1.63 -2.10 -8.67; Ir -4.65 4.27 -6.54; Ir -1.65 2.13 -8.69; Al 2.86 0.03 -8.67; Al -6.12 2.16 -6.57; Al -6.14 -2.08 -6.59; Al -3.13 -0.01 -8.76; Si -7.10 -2.28 5.73; Si 5.44 -2.30 7.35; O -4.30 -1.08 8.33; O 3.07 2.94 8.45; Si -3.22 -0.02 8.92; O 0.67 0.98 9.51; O 6.96 2.50 6.22; Al -0.15 4.25 -8.77; Ir 7.33 0.03 -6.53; Si -0.73 -4.34 8.83; Ir 4.34 -2.08 -8.63; Ir 4.33 2.14 -8.65; O 4.72 -3.56 8.04; Ir -4.66 -2.06 -8.65; Ir -4.63 2.14 -8.66; O -1.52 -3.10 9.46; Al 2.86 4.24 -8.68; O -4.74 -3.66 8.14; Al -3.16 4.27 -8.63; O 6.90 -2.82 6.90; O 5.61 -1.09 8.41; Si -6.90 2.01 7.28; O -2.30 -0.72 10.03; O 2.59 -0.69 10.08; Al 5.85 0.01 -8.65; O -4.02 1.21 9.60; Al -6.15 0.04 -8.62; O 0.14 3.46 10.01; Ir 7.34 4.26 -6.52; Ir 1.47 0.27 -10.66; O 2.85 -3.31 9.87; Ir -1.54 0.10 -10.70; Si 3.86 -4.32 9.15; Si 0.34 2.02 10.70; O -7.39 0.65 8.02; Si -2.14 -2.21 10.65; Al -0.12 -2.17 -11.01; Si 6.57 -0.01 9.10; O -6.76 3.14 8.41; Al 5.84 4.27 -8.62; Al -0.21 2.25 -11.08; O 5.61 1.10 9.79; Al 2.80 -2.04 -10.86; Al -3.12 2.03 -10.82; Si 2.79 -2.06 10.90; Al -6.12 4.25 -8.70; Ir 4.37 0.14 -10.63; Ir 7.35 2.17 -8.61; Ir 7.33 -2.09 -8.65; Ir 1.45 4.32 -10.70; Ir -4.78 0.19 -10.64; Si -5.81 -4.29 9.17; Ir -1.80 4.47 -10.65; O -0.90 1.51 11.57; O 4.90 3.59 10.27; Si -4.66 1.95 10.87; O -3.52 -2.84 11.14; Al 3.08 2.24 -11.42; O 1.60 2.19 11.74; O -5.07 3.43 10.39; O -1.19 -2.12 11.98; Al -3.51 -1.89 -11.62; O 1.60 -2.31 11.99; O -6.79 -3.16 9.81; Ir 4.43 4.50 -10.63; Si 5.37 2.20 10.93; Ir -4.58 4.47 -10.64; Al 5.81 2.18 -10.77; O 4.16 -1.97 11.78; Al -6.23 -2.09 -10.89; O -7.52 -0.72 10.26; O -3.64 2.12 12.14; O 4.26 1.74 12.07; Ir 7.37 0.28 -10.61; O -5.89 1.11 11.47; Al 5.78 -1.92 -11.43; Si -7.07 -2.08 10.95; Al -6.40 2.35 -11.59; O -5.83 -2.14 12.05; Ir 7.27 4.39 -10.63; O 6.73 2.36 11.81; O 6.77 -2.54 12.07"}, "notes_on_the_results": {"doubts": ["The clean interface is only metastable. ", "In r²SCAN, at the interface, the cell without the guest is magnetic, which may be an artefact."]}, "run_times": ["relaxations with the learned potential PET-MAD, which propose the guest's sites, 3 runs (128 to 228 atoms): 103 to 820 s each on 16 vCPUs (AMD EPYC, Intel Xeon).", "r²SCAN relaxation, 2 runs (128 atoms): 139 to 163 s each on 8 vCPUs (AMD EPYC).", "r²SCAN single point, with a search for lower electronic states, in the DFT code, 5 runs (128 to 228 atoms): 34 to 249 s each on one H200.", "PBEsol stresses of the perfect crystal, for its lattice, in the DFT code (2 atoms): 8 s on 16 vCPUs (AMD EPYC).", "PBEsol single point, with a search for lower electronic states, in the DFT code, 2 runs (128 atoms): 135 to 143 s each on 16 vCPUs (AMD EPYC, Intel Xeon).", "RPBE stresses of the perfect crystal, for its lattice, in the DFT code (2 atoms): 8 s on 16 vCPUs (AMD EPYC).", "RPBE single point, with a search for lower electronic states, in the DFT code (128 atoms): 210 s on 16 vCPUs (AMD EPYC).", "RPBE single point, with a search for lower electronic states, in the DFT code, 5 runs (128 to 228 atoms): 27 to 86 s each on one H200.", "r²SCAN relaxation, 9 runs (228 atoms): 20 to 34 s each on one H200.", "r²SCAN relaxation, 8 runs (228 atoms): 289 to 536 s each on 16 vCPUs (AMD EPYC, Intel Xeon).", "r²SCAN single point, with a search for lower electronic states, in the DFT code, 7 runs (228 atoms): 896 to 2,214 s each on 32 vCPUs (AMD EPYC, Intel Xeon).", "PBEsol single point, with a search for lower electronic states, in the DFT code, 4 runs (228 atoms): 28 to 55 s each on one H200.", "r²SCAN relaxation, 2 runs (228 atoms): 24 to 25 s each on one H100.", "r²SCAN single point, with a search for lower electronic states, in the DFT code (228 atoms): 198 s on one H100.", "PBEsol single point, with a search for lower electronic states, in the DFT code (228 atoms): 40 s on one H100.", "RPBE single point, with a search for lower electronic states, in the DFT code (228 atoms): 46 s on one H100."]}